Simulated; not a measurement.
{"material": "amorphous SiO₂/largely crystalline HfO₂ with an oxide layer of 75% Tl and 25% Ti", "family": "dipole layers between amorphous silica and largely crystalline hafnia", "design": {"dopant": "Tl", "codopant": "Ti", "share": 25}, "added_cations_1e14_per_cm2": {"Ti": 1.81, "Tl": 5.44}, "method": "Learned potentials made this structure. NEP89 quenched the two films, and PET-MAD relaxed them, and then, with every mass set to 25 u, melted the middle of the stack at 5000 K, held it at 3200 K for 4.5 ps, cooled it to 1400 K in 9 ps and then to 100 K, and relaxed it. r²SCAN at 500 eV (PAW, Γ point, dipole correction) then relaxed it for up to 12 steps, towards 0.12 eV/Å. Atoms tagged 0 stayed where the potentials put them, and those tagged 2 moved as one body. The undoped stacks' and crystalline oxides' values were calculated beforehand in the DFT code, with the same PAW files. A threshold shift is the vacuum step of a blank, which is the same stack with a layer of HfO₂, less this stack's.", "check_against_measurements": "This method missed its check: for six elements, differences between mean shifts were 0.32 V off, where 0.25 was allowed and predicting no change gives 0.44. That supports a large change's direction, and not its size. The other quantities are unchecked. Measured with Ti alone, in other stacks: about +0.25 V for 1 nm of its oxide (Maeng et al., Applied Physics Letters 96, 082905, 2010). No measured shift was compared for Tl.", "limits": "There is no silicon channel, gate metal or fixed charge, and the layer was put at the interface by hand. The potentials have no explicit long-range electrostatics. PET-MAD's energies favour large dipoles more than r²SCAN's do, so it probably exaggerates differences between layers. The slab's free faces can set its gap. The melt's height is fixed by an assumed volume for each oxide, which the added thickness mostly repeats.", "note": "This is one small glass. Its step scatters from glass to glass by 0.6 to 1.2 V, depending on the layer, so only the mean of many is a prediction. A state's shares are as the DFT code divides it among the atoms, and another division would give other shares.", "zero_of_the_shifts": "The blank only adds HfO₂ to HfO₂, which should shift nothing, yet its vacuum step lies 0.26 ± 0.05 V from that of the stack with no layer, for an unknown cause. So the zero of these shifts is unsure by about that much, and those from the blank were mostly more negative than the measured ones.", "threshold_shift_of_all_cells_V": {"mean": -0.962, "standard_error": 0.072, "cells": 125, "mean_from_the_stack_with_no_layer": -0.69}, "r2SCAN": {"vacuum_step_hafnia_less_silica_eV": -0.686, "slab_gap_eV": 2.699, "highest_filled_state_shares": {"Si": 0.0, "O": 0.76, "Hf": 0.05, "Tl": 0.19, "Ti": 0.0}, "lowest_empty_state_shares": {"Si": 0.03, "O": 0.23, "Hf": 0.0, "Tl": 0.05, "Ti": 0.69}, "threshold_shift_V": -0.732, "largest_force_left_eV_per_angstrom": 0.106, "dopants": {"Ti": {"effective_coordination_number": 3.85, "oxygen_bond_angstrom": 1.81, "share_of_its_oxygens_on_Si": 0.75, "share_of_its_oxygens_on_Hf": 0.12}, "Tl": {"effective_coordination_number": 3.01, "oxygen_bond_angstrom": 2.611, "share_of_its_oxygens_on_Si": 0.53, "share_of_its_oxygens_on_Hf": 0.6}}, "Si_O_Si_bridges": 40, "oxygens_on_one_Si": 16, "O_O_bonds": 0}, "structure_from_the_learned_potentials": {"cell_angstrom": [10.5, 10.5, 29.0], "elements": "Si O O Si Si Si Si O O Si Si O Si O O O O O O Si O O Si O O O O Si O Si O Si O O O O O O Si O O O Si O Si O Si Si O Si O Si Si O O Si O O O O O O O Si O Si O O O O O O O O O Hf Hf Hf O O O Hf O Hf O Hf O Hf Hf Hf O O O Hf O O Hf Hf O O Hf Hf O O O Hf O O Hf O O Hf O O O O O Hf Hf O O Hf O O Hf O O Hf Hf O O O O O O O O O O O Hf O O O Tl Tl O O Tl O Tl O O Ti Tl O Ti O Tl", "tags": "000110000011010101110110011001011111011101001111100011011110010010101010121212222212222122112112112121211122111211212122112212222111211211211122111111111111111", "positions_angstrom": [[0.76, 0.581, 5.858], [4.452, 4.374, 8.024], [8.65, 3.185, 6.747], [3.292, 4.772, 12.254], [9.505, 3.612, 10.38], [4.683, 7.5, 6.558], [5.706, 1.906, 5.951], [0.191, 9.733, 6.565], [2.17, 0.05, 5.206], [8.631, 1.666, 6.158], [6.151, 7.003, 10.51], [4.574, 6.974, 10.199], [9.533, 9.768, 7.708], [9.823, 10.153, 14.554], [4.379, 6.017, 5.945], [0.413, 2.988, 10.935], [1.183, 1.844, 6.784], [2.743, 1.841, 12.0], [8.948, 4.676, 11.494], [7.651, 1.81, 11.658], [5.341, 3.475, 5.686], [5.561, 9.959, 9.194], [2.986, 2.557, 16.568], [3.704, 10.429, 7.461], [3.813, 7.754, 7.914], [4.204, 10.156, 11.404], [2.101, 8.167, 10.032], [9.352, 4.511, 7.351], [2.787, 3.875, 6.048], [10.069, 6.887, 17.053], [4.206, 8.718, 5.567], [7.518, 4.763, 12.334], [10.128, 9.771, 9.204], [7.7, 5.333, 13.797], [6.982, 3.153, 12.37], [6.63, 0.688, 11.167], [7.197, 1.58, 5.408], [6.367, 8.482, 11.239], [3.192, 4.396, 9.122], [6.525, 5.781, 11.497], [8.646, 0.603, 7.401], [3.532, 4.216, 10.695], [1.56, 3.396, 6.995], [2.054, 3.38, 8.54], [3.233, 7.24, 9.324], [4.491, 4.214, 13.174], [10.044, 0.39, 13.164], [3.282, 0.887, 10.841], [1.948, 0.378, 10.094], [7.62, 7.162, 7.706], [9.89, 1.242, 5.165], [4.726, 0.668, 8.491], [5.731, 9.919, 10.816], [1.847, 4.058, 12.815], [8.622, 8.436, 7.703], [1.33, 2.644, 12.243], [7.112, 6.875, 9.219], [4.123, 1.604, 9.664], [2.105, 3.905, 16.724], [9.582, 4.357, 8.947], [0.354, 4.46, 6.716], [0.538, 1.705, 13.296], [4.675, 0.869, 5.231], [4.265, 4.461, 6.4], [8.443, 2.382, 10.352], [3.661, 10.243, 5.836], [2.476, 5.85, 9.031], [8.454, 5.859, 7.122], [0.38, 6.844, 18.552], [5.608, 1.663, 7.568], [6.078, 2.909, 15.582], [6.298, 7.531, 6.819], [7.712, 5.166, 19.838], [6.625, 1.591, 23.833], [1.95, 3.085, 19.341], [5.187, 1.59, 22.307], [6.384, 1.691, 17.192], [10.442, 5.085, 22.303], [6.299, 10.338, 22.02], [9.07, 5.084, 23.771], [3.773, 6.845, 21.827], [10.437, 1.589, 22.304], [10.034, 3.257, 18.122], [5.184, 8.591, 22.312], [3.771, 10.343, 21.824], [7.772, 10.338, 23.405], [9.031, 3.329, 21.819], [4.101, 6.824, 19.575], [7.775, 6.837, 23.405], [7.775, 3.334, 23.403], [2.849, 5.406, 18.883], [4.641, 1.598, 20.132], [3.814, 8.595, 23.785], [3.895, 3.429, 19.618], [10.278, 4.994, 20.11], [9.025, 6.839, 21.82], [3.886, 10.262, 19.616], [8.665, 0.017, 19.782], [1.373, 8.59, 23.832], [7.628, 1.613, 20.19], [2.522, 6.839, 23.409], [1.023, 4.779, 18.323], [6.308, 3.338, 22.012], [3.504, 2.344, 15.061], [7.789, 8.478, 19.522], [0.789, 1.661, 18.495], [1.058, 3.337, 22.012], [6.63, 5.086, 23.832], [8.821, 10.052, 16.309], [7.318, 8.737, 16.274], [4.978, 5.032, 20.199], [2.524, 3.337, 23.406], [7.965, 1.256, 15.951], [7.518, 0.085, 18.071], [1.051, 6.839, 22.019], [5.07, 8.677, 20.167], [1.049, 10.34, 22.018], [8.892, 6.671, 19.715], [2.52, 10.34, 23.409], [9.066, 8.589, 23.775], [5.278, 7.105, 18.015], [6.389, 8.776, 18.07], [3.815, 1.59, 23.781], [3.78, 3.336, 21.823], [8.565, 3.341, 19.7], [6.3, 6.84, 22.021], [1.378, 5.087, 23.832], [10.436, 8.59, 22.305], [5.191, 5.087, 22.308], [10.052, 0.017, 18.034], [1.999, 1.32, 16.908], [7.187, 3.143, 18.138], [9.021, 10.34, 21.818], [4.268, 2.676, 17.651], [10.27, 8.744, 20.174], [6.626, 8.588, 23.835], [5.006, 10.319, 17.91], [2.787, 8.306, 18.987], [1.373, 1.593, 23.833], [10.152, 1.524, 20.192], [0.931, 8.923, 18.623], [1.934, 0.126, 19.303], [3.819, 5.088, 23.777], [9.065, 1.584, 23.778], [6.544, 5.198, 16.807], [0.621, 6.595, 12.884], [8.662, 1.064, 12.656], [8.59, 6.592, 17.597], [9.17, 3.439, 15.23], [2.956, 6.306, 12.506], [3.023, 5.85, 15.426], [10.419, 8.426, 16.699], [5.323, 1.023, 13.577], [0.903, 9.5, 10.404], [3.496, 10.267, 14.388], [0.323, 5.669, 16.366], [5.115, 2.649, 14.092], [0.204, 9.838, 12.078], [6.206, 7.258, 14.192]]}, "structure_after_r2SCAN": {"cell_angstrom": [10.5, 10.5, 29.0], "elements": "Si O O Si Si Si Si O O Si Si O Si O O O O O O Si O O Si O O O O Si O Si O Si O O O O O O Si O O O Si O Si O Si Si O Si O Si Si O O Si O O O O O O O Si O Si O O O O O O O O O Hf Hf Hf O O O Hf O Hf O Hf O Hf Hf Hf O O O Hf O O Hf Hf O O Hf Hf O O O Hf O O Hf O O Hf O O O O O Hf Hf O O Hf O O Hf O O Hf Hf O O O O O O O O O O O Hf O O O Tl Tl O O Tl O Tl O O Ti Tl O Ti O Tl", "tags": "000110000011010101110110011001011111011101001111100011011110010010101010121212222212222122112112112121211122111211212122112212222111211211211122111111111111111", "positions_angstrom": [[0.76, 0.581, 5.858], [4.452, 4.374, 8.024], [8.65, 3.185, 6.747], [3.426, 4.785, 12.245], [9.567, 3.644, 10.395], [4.683, 7.5, 6.558], [5.706, 1.906, 5.951], [0.191, 9.733, 6.565], [2.17, 0.05, 5.206], [8.631, 1.666, 6.158], [6.201, 7.038, 10.528], [4.632, 6.987, 10.189], [9.533, 9.768, 7.708], [10.032, 10.213, 14.569], [4.379, 6.017, 5.945], [0.51, 3.09, 10.925], [1.183, 1.844, 6.784], [2.754, 1.828, 12.006], [9.021, 4.731, 11.482], [7.715, 1.824, 11.702], [5.341, 3.475, 5.686], [5.573, 9.975, 9.202], [3.422, 2.809, 16.636], [3.704, 10.429, 7.461], [3.813, 7.754, 7.914], [4.262, 10.203, 11.437], [2.154, 8.179, 10.067], [9.352, 4.511, 7.351], [2.787, 3.875, 6.048], [10.541, 7.142, 17.109], [4.206, 8.718, 5.567], [7.618, 4.834, 12.348], [10.151, 9.784, 9.195], [7.841, 5.413, 13.798], [7.104, 3.207, 12.416], [6.674, 0.746, 11.145], [7.197, 1.58, 5.408], [6.419, 8.525, 11.235], [3.204, 4.386, 9.13], [6.604, 5.829, 11.514], [8.646, 0.603, 7.401], [3.594, 4.187, 10.687], [1.56, 3.396, 6.995], [2.054, 3.38, 8.54], [3.272, 7.24, 9.344], [4.661, 4.274, 13.129], [10.13, 0.462, 13.173], [3.31, 0.895, 10.844], [2.001, 0.382, 10.052], [7.62, 7.162, 7.706], [9.89, 1.242, 5.165], [4.726, 0.668, 8.491], [5.777, 9.964, 10.822], [1.984, 4.095, 12.835], [8.622, 8.436, 7.703], [1.4, 2.72, 12.243], [7.144, 6.888, 9.224], [4.144, 1.617, 9.662], [2.571, 4.18, 16.788], [9.582, 4.357, 8.947], [0.354, 4.46, 6.716], [0.541, 1.836, 13.29], [4.675, 0.869, 5.231], [4.265, 4.461, 6.4], [8.539, 2.388, 10.414], [3.661, 10.243, 5.836], [2.5, 5.851, 9.075], [8.454, 5.859, 7.122], [0.851, 7.099, 18.601], [5.608, 1.663, 7.568], [6.466, 3.042, 15.6], [6.298, 7.531, 6.819], [8.177, 5.415, 19.918], [7.103, 1.845, 23.9], [2.4, 3.331, 19.393], [5.664, 1.844, 22.374], [6.799, 1.921, 17.273], [10.92, 5.339, 22.37], [6.777, 10.593, 22.087], [9.547, 5.338, 23.838], [4.251, 7.099, 21.894], [10.915, 1.843, 22.371], [10.48, 3.52, 18.181], [5.662, 8.845, 22.38], [4.249, 10.597, 21.892], [8.25, 10.592, 23.472], [9.509, 3.584, 21.886], [4.546, 7.063, 19.657], [8.253, 7.091, 23.472], [8.253, 3.588, 23.47], [3.292, 5.655, 18.977], [5.096, 1.852, 20.193], [4.291, 8.849, 23.852], [4.341, 3.679, 19.696], [10.75, 5.256, 20.175], [9.503, 7.094, 21.887], [4.314, 10.517, 19.696], [9.116, 0.263, 19.861], [1.851, 8.844, 23.899], [8.099, 1.867, 20.272], [3.0, 7.094, 23.476], [1.48, 5.036, 18.389], [6.786, 3.592, 22.079], [3.887, 2.557, 15.121], [8.255, 8.715, 19.599], [1.217, 1.917, 18.56], [1.536, 3.591, 22.079], [7.108, 5.34, 23.9], [9.216, 10.249, 16.413], [7.72, 8.948, 16.402], [5.436, 5.278, 20.265], [3.002, 3.591, 23.473], [8.421, 1.487, 16.051], [7.92, 0.325, 18.174], [1.529, 7.093, 22.086], [5.545, 8.938, 20.218], [1.527, 10.594, 22.086], [9.356, 6.914, 19.782], [2.998, 10.595, 23.476], [9.543, 8.844, 23.842], [5.72, 7.33, 18.096], [6.79, 9.026, 18.203], [4.293, 1.844, 23.848], [4.258, 3.59, 21.89], [9.022, 3.59, 19.773], [6.778, 7.094, 22.088], [1.856, 5.341, 23.899], [10.914, 8.844, 22.372], [5.669, 5.341, 22.375], [10.472, 0.268, 18.117], [2.418, 1.581, 16.973], [7.621, 3.376, 18.203], [9.499, 10.594, 21.885], [4.706, 2.92, 17.71], [10.744, 8.993, 20.241], [7.103, 8.843, 23.902], [5.41, 10.574, 17.982], [3.234, 8.567, 19.118], [1.85, 1.847, 23.9], [10.61, 1.786, 20.264], [1.39, 9.18, 18.692], [2.373, 0.388, 19.357], [4.296, 5.342, 23.844], [9.543, 1.838, 23.845], [6.96, 5.427, 16.885], [0.807, 6.689, 12.689], [8.686, 1.019, 12.695], [9.074, 6.798, 17.658], [9.479, 3.67, 15.326], [3.092, 6.329, 12.422], [3.309, 6.078, 15.394], [10.862, 8.691, 16.769], [5.577, 1.167, 13.605], [0.943, 9.524, 10.392], [3.663, 10.559, 14.488], [0.816, 5.951, 16.393], [5.478, 2.812, 14.105], [0.302, 9.944, 12.063], [6.654, 7.516, 14.279]]}, "run_times": ["melt and quench of 2 cells with the learned potential PET-MAD, 64 runs (159 atoms): 1,997 to 5,311 s each on 4 vCPUs (AMD EPYC, Intel Xeon).", "r²SCAN relaxation, 125 runs (159 atoms): 112 to 1,273 s each on 16 vCPUs (AMD EPYC, Intel Xeon).", "HSE06 single point, 4 runs (159 atoms): 459 to 720 s each on 16 vCPUs (AMD EPYC)."]}